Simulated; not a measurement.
{"series": "A molecule breaks one of a surface atom's bonds (the etchant: HF; the surface: α-cristobalite SiO₂(101) with 4.9 single silanols per nm²; the site: 1; the bond: to *O (a back bond); the atom's end groups: F₃; the atom's bonds to the solid: 1; the earlier steps: 2 × HF; the reacting element: Zr)", "what_changes": "the proton's relay", "about": "These values are gathered from the members' own records, and the series may have further members that aren't given here. A pair of members is compared in the methods that have both. The methods disagree on it if two put it in opposite orders, each by more than any stated margin, and it's otherwise too close to tell if one is within that margin. Signs are counted likewise. A percentage is null where the mean size is within the margin. Agreement between methods doesn't show that they're right.", "quantities": [{"quantity": "the saddle's energy from the gas, in eV", "methods_and_checks": ["Plane-wave PAW DFT on slabs in VASP 6.6.1, with no zero-point terms. A learned potential proposed the structures, r²SCAN+rVV10 converged them, and any other method is a single point on those. Where 17 saddles from the same search were set against experiments, mostly for small molecules on silicon and metals, r²SCAN+rVV10's energy from the gas was off by 0.38 eV on average (70% of their mean size), and too low in 16. Against seven measured activation energies of eliminations from silanes, halodisilanes and germanes in the gas, r²SCAN+rVV10 with zero-point terms was off by 0.18 eV on average (8%), and missed our mark on the changes between like reactions (0.28 eV off, or about 100% of their mean size). On those molecules ωB97M-V (7%) and CCSD(T) (5%) met our marks. The highest step of one atom's removal didn't predict the measured activation energies of eight whole etches of Si and SiO₂, and missed our mark. Three of those, all by halogens or their atoms, had a stage for which no path to a stable product was found, and the other five were off by 0.8 eV on average (about 80%). These checks, and any counts of repeated searches, are from calculations in our DFT code, another code. The quickest 26 of 28 steps that were searched afresh in both codes had the same sort of outcome, though in one a search found only a part of the path. Their r²SCAN+rVV10 barriers and other energies differed by a mean 0.018 eV (under 2%), and by at most 0.05 eV but for two reaction energies (0.13 and 0.28 eV), whose searches probably found different products. The other 2 weren't compared. RPBE has no dispersion term, so can put a state that dispersion binds, as it does a large adsorbed molecule, far too high. The methods' agreement is therefore also counted without it. A value “on a cluster” is a hybrid's on the slab, corrected to the named method on a cluster that is cut from it, and so isn't independent of that hybrid's."], "members": [{"member": "H₂O", "note": "Its own record lists a doubt. Its path starts with one bond already parted, for which no saddle was located. Its saddle is very loose, or another motion's.", "r²SCAN+rVV10": -1.13, "HSE06-D3(BJ)": -0.73, "rev-vdW-DF2": -0.77, "RPBE": 0.27, "ωB97M-V on a cluster": -0.92}, {"member": "none", "note": "Its own record lists a doubt. Its saddle is very loose, or another motion's.", "r²SCAN+rVV10": 0.04, "HSE06-D3(BJ)": 0.21, "rev-vdW-DF2": 0.17, "RPBE": 0.59, "ωB97M-V on a cluster": 0.21}], "agreement": {"margin": 0.03, "all methods but RPBE and ωB97M-V on a cluster": {"on_each_member's_sign": {"agree": 2, "disagree": 0}, "on_each_pair's_order": {"agree": 1, "disagree": 0}}, "all methods": {"on_each_member's_sign": {"agree": 1, "disagree": 1}, "on_each_pair's_order": {"agree": 1, "disagree": 0}}, "HSE06-D3(BJ) against r²SCAN+rVV10": {"on_each_member's_sign": {"agree": 2, "disagree": 0}, "on_each_pair's_order": {"agree": 1, "disagree": 0}, "mean_difference": 0.285, "mean_absolute_difference_as_percent_of_the_mean_size": 48.7, "mean_absolute_difference_in_changes_between_members_as_percent_of_their_mean_size": 19.7}, "rev-vdW-DF2 against r²SCAN+rVV10": {"on_each_member's_sign": {"agree": 2, "disagree": 0}, "on_each_pair's_order": {"agree": 1, "disagree": 0}, "mean_difference": 0.245, "mean_absolute_difference_as_percent_of_the_mean_size": 41.9, "mean_absolute_difference_in_changes_between_members_as_percent_of_their_mean_size": 19.7}, "RPBE against r²SCAN+rVV10": {"on_each_member's_sign": {"agree": 1, "disagree": 1}, "on_each_pair's_order": {"agree": 1, "disagree": 0}, "mean_difference": 0.975, "mean_absolute_difference_as_percent_of_the_mean_size": 166.7, "mean_absolute_difference_in_changes_between_members_as_percent_of_their_mean_size": 72.6}, "ωB97M-V on a cluster against r²SCAN+rVV10": {"on_each_member's_sign": {"agree": 2, "disagree": 0}, "on_each_pair's_order": {"agree": 1, "disagree": 0}, "mean_difference": 0.19, "mean_absolute_difference_as_percent_of_the_mean_size": 32.5, "mean_absolute_difference_in_changes_between_members_as_percent_of_their_mean_size": 3.4}}}, {"quantity": "the reaction energy, in eV", "methods_and_checks": ["Plane-wave PAW DFT on slabs in VASP 6.6.1, with no zero-point terms. A learned potential proposed the structures, r²SCAN+rVV10 converged them, and any other method is a single point on those. Where 17 saddles from the same search were set against experiments, mostly for small molecules on silicon and metals, r²SCAN+rVV10's energy from the gas was off by 0.38 eV on average (70% of their mean size), and too low in 16. Against seven measured activation energies of eliminations from silanes, halodisilanes and germanes in the gas, r²SCAN+rVV10 with zero-point terms was off by 0.18 eV on average (8%), and missed our mark on the changes between like reactions (0.28 eV off, or about 100% of their mean size). On those molecules ωB97M-V (7%) and CCSD(T) (5%) met our marks. The highest step of one atom's removal didn't predict the measured activation energies of eight whole etches of Si and SiO₂, and missed our mark. Three of those, all by halogens or their atoms, had a stage for which no path to a stable product was found, and the other five were off by 0.8 eV on average (about 80%). These checks, and any counts of repeated searches, are from calculations in our DFT code, another code. The quickest 26 of 28 steps that were searched afresh in both codes had the same sort of outcome, though in one a search found only a part of the path. Their r²SCAN+rVV10 barriers and other energies differed by a mean 0.018 eV (under 2%), and by at most 0.05 eV but for two reaction energies (0.13 and 0.28 eV), whose searches probably found different products. The other 2 weren't compared. RPBE has no dispersion term, so can put a state that dispersion binds, as it does a large adsorbed molecule, far too high. The methods' agreement is therefore also counted without it. A value “on a cluster” is a hybrid's on the slab, corrected to the named method on a cluster that is cut from it, and so isn't independent of that hybrid's. A relay comes back unchanged, so it can't change this energy. Any differences here only show which forms of the surface and the product each case's search found."], "members": [{"member": "H₂O", "note": "Its own record lists a doubt. It's to the lowest product found. The path's own is +0.89 eV in r²SCAN+rVV10.", "r²SCAN+rVV10": 0.79, "HSE06-D3(BJ)": 0.84, "rev-vdW-DF2": 0.58, "RPBE": -0.22}, {"member": "none", "note": "Its own record lists a doubt. It's to the lowest product found. The path's own is +0.90 eV in r²SCAN+rVV10.", "r²SCAN+rVV10": 0.79, "HSE06-D3(BJ)": 0.84, "rev-vdW-DF2": 0.58, "RPBE": -0.23}], "agreement": {"margin": 0.03, "all methods but RPBE": {"on_each_member's_sign": {"agree": 2, "disagree": 0}, "on_each_pair's_order": {"agree": 0, "disagree": 0, "too_close_to_tell": 1}}, "all methods": {"on_each_member's_sign": {"agree": 0, "disagree": 2}, "on_each_pair's_order": {"agree": 0, "disagree": 0, "too_close_to_tell": 1}}, "HSE06-D3(BJ) against r²SCAN+rVV10": {"on_each_member's_sign": {"agree": 2, "disagree": 0}, "on_each_pair's_order": {"agree": 0, "disagree": 0, "too_close_to_tell": 1}, "mean_difference": 0.05, "mean_absolute_difference_as_percent_of_the_mean_size": 6.3, "mean_absolute_difference_in_changes_between_members_as_percent_of_their_mean_size": null}, "rev-vdW-DF2 against r²SCAN+rVV10": {"on_each_member's_sign": {"agree": 2, "disagree": 0}, "on_each_pair's_order": {"agree": 0, "disagree": 0, "too_close_to_tell": 1}, "mean_difference": -0.21, "mean_absolute_difference_as_percent_of_the_mean_size": 26.6, "mean_absolute_difference_in_changes_between_members_as_percent_of_their_mean_size": null}, "RPBE against r²SCAN+rVV10": {"on_each_member's_sign": {"agree": 0, "disagree": 2}, "on_each_pair's_order": {"agree": 0, "disagree": 0, "too_close_to_tell": 1}, "mean_difference": -1.02, "mean_absolute_difference_as_percent_of_the_mean_size": 128.5, "mean_absolute_difference_in_changes_between_members_as_percent_of_their_mean_size": null}}}]}